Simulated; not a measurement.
{"formula": "CaRhO3", "space_group": "P2_1/m", "property": "relaxed structure and formation energy", "method": {"name": "r²SCAN", "program": "dft", "known_error": "On oxides and halides in our tests, it missed measured formation enthalpies by 0.07 eV per atom and volumes by 1% on average. Its competing phases and elements may have used any of our builds. Put on one zero, their energies agreed within 0.13 meV per atom in nine of ten, but about one magnetic run in fifty ended in another state."}, "notes": ["A learned potential took the relaxation's first steps, and DFT finished it. No distortion of lower symmetry was looked for, except any that an order of spins or orbitals brings, so the crystal may be unstable against one.", "The hull is built from a list of measured and predicted phases of these elements, in the same method. Most of those were relaxed by a learned potential and then loosely by DFT, which in a few left the potential's cell as it was.", "In our tests the cohesive energies of 22 transition metals missed by 0.4 eV per atom on average, and a compound carries its elements' errors in proportion.", "A label such as Ca1 counts that element's sites, in the structure's order.", "The formation energy is relative to fcc Ca, fcc Rh and O₂ molecules.", "Without a U, r²SCAN can turn an insulating oxide or halide with moments into a metal.", "The calculation leaves out spin–orbit coupling, which is strong on Rh, and can change or remove the moments, and with them the order and any gap.", "r²SCAN can give a metal moments that are too large, or that the real one lacks, and can choose the wrong order."], "caution": "Some of these results are doubtful; see the notes after them.", "structure": {"cell": {"a": 8.851, "b": 3.125, "c": 12.462, "beta": 104.01}, "sites": [["Ca", "2e", 0.0067, 0.25, 0.3502], ["Ca", "2e", 0.331, 0.25, 0.053], ["Ca", "2e", 0.3852, 0.25, 0.3331], ["Rh", "2e", 0.3549, 0.25, 0.8067], ["Rh", "2e", 0.7292, 0.25, 0.4562], ["Rh", "2e", 0.9993, 0.25, 0.8919], ["O", "2e", 0.1251, 0.25, 0.7853], ["O", "2e", 0.1243, 0.25, 0.18], ["O", "2e", 0.1278, 0.25, 0.5478], ["O", "2e", 0.4138, 0.25, 0.5503], ["O", "2e", 0.5799, 0.25, 0.8087], ["O", "2e", 0.6082, 0.25, 0.0857], ["O", "2e", 0.6726, 0.25, 0.294], ["O", "2e", 0.7871, 0.25, 0.6176], ["O", "2e", 0.883, 0.25, 0.0145]], "relaxed_in": "r²SCAN", "before_relaxation": {"source": "a calculated one from the Materials Project", "space_group": "P2_1/m", "cell": {"a": 8.875, "b": 3.133, "c": 12.454, "beta": 104.14}, "sites": [["Ca", "2e", 0.0066, 0.25, 0.3503], ["Ca", "2e", 0.3312, 0.25, 0.0524], ["Ca", "2e", 0.3839, 0.25, 0.3315], ["Rh", "2e", 0.3544, 0.25, 0.8059], ["Rh", "2e", 0.7283, 0.25, 0.4557], ["Rh", "2e", 0.9995, 0.25, 0.8917], ["O", "2e", 0.124, 0.25, 0.7852], ["O", "2e", 0.1248, 0.25, 0.1801], ["O", "2e", 0.1286, 0.25, 0.5476], ["O", "2e", 0.4143, 0.25, 0.5502], ["O", "2e", 0.5804, 0.25, 0.8086], ["O", "2e", 0.6087, 0.25, 0.0867], ["O", "2e", 0.6733, 0.25, 0.2945], ["O", "2e", 0.787, 0.25, 0.6168], ["O", "2e", 0.883, 0.25, 0.0142]]}}, "values": {"formation_energy_eV_per_atom": -1.917, "energy_above_hull_meV_per_atom": 0, "cohesive_energy_eV_per_atom": 5.13, "band_gap_eV": 0.0, "states_at_fermi_level_per_eV_per_atom": 0.2, "unenhanced_sommerfeld_coefficient_mJ_per_K2_per_mol_of_atoms": 0.48, "density_g_per_cm3": 5.69, "volume_Å3_per_atom": 11.15, "magnetic_order": "ferromagnetic", "kind_of_order_is_decided_in_this_method": false, "net_moment_μB_per_formula_unit": 1.0, "dimensions_of_bonding": 3, "is_polar": false, "nearest_neighbours_Å": {"Rh–O": 1.93, "Ca–O": 2.32}, "neighbours": {"Ca1": "9 O at 2.36 to 2.87 Å", "Ca2": "8 O at 2.32 to 2.69 Å", "Ca3": "9 O at 2.37 to 2.70 Å", "Rh1, Rh2 and Rh3": "6 O at 1.93 to 2.07 Å [RhO₆ octahedron, angles 78 to 104°]", "O1": "2 Rh at 1.93 and 1.99 Å (131° apart) and 2 Ca at 2.39 Å", "O2, O3, O4 and O6": "2 Rh at 1.99 to 2.03 Å (100 to 103° apart) and 3 Ca at 2.39 to 2.69 Å", "O5 and O8": "1 Rh at 1.95 to 1.99 Å and 4 Ca at 2.32 to 2.43 Å", "O7": "3 Rh (1 at 1.96 and 2 at 1.98 Å) and 2 Ca at 2.70 and 2.87 Å", "O9": "3 Rh (1 at 2.04 and 2 at 2.07 Å) and 2 Ca at 2.44 Å"}, "shortest_distances_of_other_pairs_Å": {"Ca–Rh": 3.06, "Rh–Rh": 3.11, "Ca–Ca": 3.13}, "lowest_mixture_of_other_formulas": [{"formula": "Ca5Rh3O12", "space_group": "P-62m", "share_of_atoms": 0.667, "formation_energy_eV_per_atom": -2.113, "structure_is_from": "our own calculations"}, {"formula": "CaRh3O6", "space_group": "P2_1/c", "share_of_atoms": 0.333, "formation_energy_eV_per_atom": -1.457, "structure_is_by_analogy": true}], "energy_above_that_mixture_meV_per_atom": -23}, "notes_on_the_results": {"notes": ["The states at the Fermi level are averaged over about 0.1 eV. Its bands overlap so little that this average may be what gives it most of them, so they and the Sommerfeld coefficient are only rough.", "Another state ties with parallel spins, which are shown by convention.", "Through its 9 O, Ca1 shares faces with 3 Ca and 1 Rh, edges with 2 Ca and 6 Rh, and corners with 4 Ca and 2 Rh. Through its 8 O, Ca2 shares faces with 3 Ca, edges with 2 Ca and 6 Rh, and corners with 3 Ca and 4 Rh. Through its 9 O, Ca3 shares faces with 4 Ca and 1 Rh, edges with 2 Ca and 4 Rh, and corners with 5 Ca and 4 Rh. Through its 6 O, Rh1 shares edges with 7 Ca and 2 Rh, and corners with 2 Ca and 3 Rh (Rh–O–Rh 128 to 131°). Through its 6 O, Rh2 shares faces with 2 Ca, edges with 4 Ca and 2 Rh, and corners with 4 Ca and 2 Rh (Rh–O–Rh 128°). Through its 6 O, Rh3 shares edges with 5 Ca and 4 Rh, and corners with 4 Ca and 1 Rh (Rh–O–Rh 131°).", "Another structure of this formula, one from the Materials Project in space group Cmcm, lies 1 meV per atom below the crystal, which counts as a tie, and has nearly the same volume.", "The relaxed crystal is itself among the listed phases, one from the Materials Project, and the Materials Project or the COD lists a sample in its space group.", "The magnetic order is undecided, since the lowest states are too close to rank with confidence.", "It has no gap, as the valence and conduction bands overlap, by at least 0.11 eV."]}, "run_times": {"relaxation_and_ground_state": ["The learned potential PET-MAD, first guess at the structure, which DFT may not use (30 atoms): 17 s on 4 vCPUs (Intel Xeon).", "r²SCAN single point, 41 runs: from 10 s (30 atoms, 84 k-points, light settings) to 98 s (60 atoms, 132 k-points, spin-polarised) on 16 vCPUs, summing to 24 min.", "r²SCAN relaxation (30 atoms, 120 k-points, spin-polarised, 6 steps): 51 s on 16 vCPUs (AMD EPYC).", "r²SCAN single point, 3 runs (spin-polarised, light settings): from 84 s (60 atoms, 42 k-points) to 5.6 min (30 atoms, 84 k-points) on 16 vCPUs, summing to 9.8 min.", "r²SCAN single point with band energies, 4 runs (30 atoms, 264 k-points, spin-polarised): from 51 s (bands at 35 k-points) to 1.9 min (bands at 203 k-points) on 16 vCPUs (AMD EPYC), summing to 4.7 min.", "Together these used 10 vCPU-hours."]}}